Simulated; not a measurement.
{"formula": "PbAu2Cl8", "space_group": "I422", "property": "spin–orbit splittings at the band edges", "method": {"name": "r²SCAN with spin–orbit coupling", "program": "dft", "known_error": "In our tests on 11 semiconductors with no atom heavier than tellurium, r²SCAN's split-off energies were typically 5% under the measured ones (in Carrier and Wei, arXiv:cond-mat/0403409), while its gaps are usually too narrow, and its spin splittings have had only one test against measurement (Sakano et al., arXiv:1205.3005)."}, "notes": ["The bands, and so the gap, were made self-consistent with spin–orbit coupling, with no atom moved.", "Coordinates of k are in the reciprocal axes of the conventional cell.", "The remaining notes are on the crystal's structure and ground state.", "In our tests on compounds of Rh, Ir, Pd, Pt or Au with oxygen or a halogen, the gap in r²SCAN+rVV10 was typically 30 to 50% narrower than HSE06's, which may itself be too wide."], "structure": {"cell": {"a": 6.87, "c": 12.326}, "sites": [["Pb", "2a", 0, 0, 0], ["Au", "4d", 0, 0.5, 0.25], ["Cl", "16k", 0.1639, 0.3236, 0.6199]], "relaxed_in": "r²SCAN+rVV10", "starting_structure": "a calculated one from the Open Quantum Materials Database"}, "values": {"r²SCAN_gap_without_the_coupling_eV": 1.42, "r²SCAN_gap_with_the_coupling_eV": 1.39, "valence_top_at": "near k = (0.5, 0.42, 0.5)", "conduction_bottom_at": "near k = (0, 0, 0.04)", "valence_spin_splitting_meV": 30, "conduction_spin_splitting_meV": 15, "conduction_spin_splitting_coefficient_α_eV_Å": 0.36}, "ground_state": {"method": "r²SCAN+rVV10", "program": "dft", "energy_above_hull_meV_per_atom": 0, "magnetic_order": "none"}, "notes_on_the_results": {"notes": ["Without the coupling, neither edge is a threefold level that lies clear of the other bands, so no split-off energy is given.", "Spins at the valence edge: the band's two branches lie 30 meV apart. The edge is a valley away from the k-points at which time reversal makes them meet, so it has no linear coefficient. Of such points the band comes nearest to the edge at the zone-boundary point k = (0.5, 0.5, 0), 76 meV lower, near which its branches part by 2αk, with α of 0.36 eV Å along [1 1 0], 0.11 along [1 −1 0], and next to nothing at right angles to both.", "Spins at the conduction edge: the band's two branches lie 15 meV apart. The edge lies 0.021 Å⁻¹ from Γ, where time reversal makes them meet, and 4.1 meV lower than the band there. Near Γ they part by 2αk, with a linear coefficient α of 0.36 eV Å along [0 0 1] and 0.17 across it. The spins keep mostly to one axis, along [0 0 1]. Their component along it makes up 100% of their squared length, with each direction of k weighted by its splitting squared. But the spin–orbit field that splits the branches keeps less to one axis than the spins do, since they follow it more fully along some axes than along others. The field's share, which is the largest α² over the sum of α² along α's three principal axes, is 69%, and counts as the overall share. Rashba's pattern makes up 0% of the spins' squared length, with the same weights."]}, "run_times": {"this_property": ["r²SCAN single point, 2 runs (11 atoms): 11 s (32 k-points) and 13 s (147 k-points) on 4 vCPUs.", "r²SCAN single point with band energies, 4 runs (11 atoms, 32 k-points): from 11 s (bands at 11 k-points) to 25 s (bands at 36 k-points) on 4 vCPUs, summing to 66 s.", "r²SCAN+SOC single point with band energies (11 atoms, 32 k-points, with a search for the band edges over many further k-points): 28 s on 16 vCPUs (AMD EPYC).", "Together these used 13 vCPU-minutes."]}}